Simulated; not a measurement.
{"formula": "Zr2BiSb2", "space_group": "P4/mbm", "property": "electric field gradients and quadrupole couplings", "method": {"name": "r²SCAN", "program": "dft", "known_error": "In our tests on 74 crystals, 83 quadrupole couplings of various elements lay typically 10% from the measured ones, and within 25% four times in five, though small ones can be far off."}, "notes": ["The gradients are for atoms at rest. Vzz is the tensor's principal value of largest size. A coupling is the size of eQVzz/h, for the isotope's tabulated quadrupole moment Q (Stone, IAEA, INDC(NDS)-0833, 2021, and for Bi arXiv:2503.19488). The gradients are calculated with harder PAW data than usual, which can change the gradients at elements other than Bi by about a tenth.", "Spin–orbit coupling is left out, which can move the gradients at and beside Bi and Sb. In our tests it moved some heavy elements' by next to nothing, and Bi's in Bi₂Se₃ by over half."], "caution": "Some of these results are doubtful; see the notes after them.", "structure": {"cell": {"a": 8.073, "c": 3.793}, "sites": [["Zr", "4g", 0.1515, 0.6515, 0], ["Bi", "2a", 0, 0, 0], ["Sb", "4h", 0.3584, 0.8584, 0.5]], "relaxed_in": "r²SCAN", "starting_structure": "a calculated one from the Alexandria database"}, "values": {"sites": {"Zr": {"Vzz_1e21_V_per_m2": 4.89, "asymmetry": 0.82, "isotope": "91Zr", "quadrupole_coupling_size_MHz": 20.8, "highest_NQR_line_MHz": 5.67}, "Bi": {"Vzz_1e21_V_per_m2": 77.3, "asymmetry": 0.0, "Vzz_axis": "along c", "isotope": "209Bi", "quadrupole_coupling_size_MHz": 788, "highest_NQR_line_MHz": 131}, "Sb": {"Vzz_1e21_V_per_m2": 5.3, "asymmetry": 0.37, "isotope": "121Sb", "quadrupole_coupling_size_MHz": 69.6, "highest_NQR_line_MHz": 20.3}}}, "ground_state": {"method": "r²SCAN", "program": "dft", "energy_above_hull_meV_per_atom": 98, "magnetic_order": "none"}, "notes_on_the_results": {"notes": ["By Löwdin's projections, Bi's p orbital along the axis of Vzz holds 0.96 electrons, and the two across it 1.21 each on average. These counts move charge from anions to cations, so they compare only between sites with like neighbours, and to about 0.03 electron. In our tests such counts followed large changes of a gradient, but not always those of about 10%.", "At Zr and Sb, a coarser mesh of k-points may change the gradient by up to a quarter, or by 0.04 × 10²¹ V/m² where it is small.", "Where the asymmetry is near 1, Vzz's sign and axis say little.", "The remaining notes are on the crystal's structure and ground state.", "Spin–orbit coupling takes the ground state's density of states at the Fermi level from 0.48 to 0.58 per eV per atom."]}, "run_times": {"this_property": ["r²SCAN single point with electric field gradients, 2 runs (10 atoms, 800 eV cutoff): 32 s (792 k-points) and 48 s (1,500 k-points) on 16 vCPUs (Intel Xeon).", "r²SCAN single point (10 atoms, 350 k-points): 40 s on 4 vCPUs (Intel Xeon).", "Together these used 24 vCPU-minutes."]}}